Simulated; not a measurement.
{"formula": "BiCrO4", "space_group": "Cmcm", "property": "electronic permittivity and Born charges", "method": {"name": "HSE06 perturbation theory, with the ions held, on the structure from r²SCAN+U (U = 1 eV on Cr), in its magnetic order and averaged over that order's domains", "program": "dft", "known_error": "In our tests of HSE06 on 15 magnetic insulators, beside four in which it gave no value or didn't finish, the electronic permittivity was typically 6% from the measured one, and no crystal's mean error was much over 10%, except in two compounds of Eu, whose values were 20 and 51% too high."}, "notes": ["The indices and the reflectance, at normal incidence, hold well below the gap and above the vibrations, and the polarisability is by Clausius and Mossotti's relation. A single permittivity is a mean over directions, and the single index and the reflectance follow from the mean electronic permittivity. The principal indices are listed lowest first, and the birefringence is their spread.", "Tensors have x along a and y in the plane of a and b, and a Born tensor is that of the atom at its site's listed position, with a row for each direction of the field. An element's sites are numbered in the structure's order.", "The structure's stability wasn't tested in HSE06.", "The values leave out spin–orbit coupling.", "The remaining notes are on the crystal's structure and ground state.", "r²SCAN+U can choose the wrong magnetic order, or give one to a crystal that really has none."], "caution": "Some of these results are doubtful; see the notes after them.", "values": {"electronic_permittivity": 4.83, "refractive_index": 2.2, "principal_refractive_indices": [2.067, 2.239, 2.28], "birefringence": 0.214, "reflectance_below_the_gap": 0.14, "electronic_polarisability_Å3_per_formula_unit": 12.1, "electronic_permittivity_tensor": [[5.2, 0, 0], [0, 5.01, 0], [0, 0, 4.27]], "born_charges_e": [{"site": "Bi", "mean": 5.08, "tensor": [[5.66, 0, 0], [0, 4.47, 0], [0, 0, 5.11]]}, {"site": "Cr", "mean": 4.07, "tensor": [[4.62, 0, 0], [0, 5.21, 0], [0, 0, 2.38]]}, {"site": "O1", "mean": -2.29, "tensor": [[-0.68, 0, 0], [0, -2.96, -0.71], [0, -0.7, -3.24]]}, {"site": "O2", "mean": -2.28, "tensor": [[-4.46, 0.78, 0], [1.42, -1.87, 0], [0, 0, -0.51]]}]}, "structure": {"cell": {"a": 7.343, "b": 6.756, "c": 7.308}, "sites": [["Bi", "4c", 0, 0.1004, 0.25], ["Cr", "4c", 0, 0.6427, 0.25], ["O", "8f", 0, 0.1792, 0.5778], ["O", "8g", 0.1895, 0.5096, 0.25]], "relaxed_in": "r²SCAN+U (U = 1 eV on Cr)", "starting_structure": "a calculated one from the Open Quantum Materials Database"}, "ground_state": {"method": "r²SCAN+U", "program": "dft", "energy_above_hull_meV_per_atom": 63, "magnetic_order": "antiferromagnetic"}, "notes_on_the_results": {"notes": ["Where the gap without exact exchange is narrow or closed, as it is here, HSE06's electronic permittivity can be far off. In our test on PbS, as HSE06 relaxed it, it was 24% too low.", "The remaining notes are on the crystal's structure and ground state.", "In our tests on oxides of tetravalent or pentavalent Cr, so narrow a gap in r²SCAN with a U was typically a quarter of HSE06's. So it may be several times too narrow, though the only one that we could set against measurement was too wide."]}, "run_times": {"this_property": ["HSE06 single point (24 atoms, 30 k-points, spin-polarised): 6.9 min on 16 vCPUs (Intel Xeon).", "HSE06 DFPT permittivity and Born charges with their ground state (24 atoms, 30 k-points, further k-points of its own for the field's response, spin-polarised): 14 min on 32 vCPUs (Intel Xeon).", "Together these used 9.2 vCPU-hours."]}}